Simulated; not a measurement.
{"title": "HI breaking the Ge–Ge back bond of (*Ge)₂(*GeH)GeI, on Ge(100)-(2×1), with one H on each dimer atom", "sort": "cleavage of a back bond", "process": "chemical etching, by neutral molecules or atoms in a vacuum, with no ions, light or solvent", "equation": "(*Ge)₂(*GeH)GeI + HI(g) → (*Ge)(*GeH)GeI₂ + *GeH", "notation": "A star marks an atom that is bound to the rest of the solid, a dot a dangling bond, and (g) one molecule or atom in the gas.", "surface": "Ge(100)-(2×1), with one H on each dimer atom. On the reacting Ge atom, I took the place of H.", "molecules": ["HI, hydrogen iodide"], "series": [{"series": "A molecule breaks one of a surface atom's bonds (the proton's relay: none; the surface: Ge(100)-(2×1), with one H on each dimer atom; the site: 1; the bond: to *Ge (a back bond); the atom's end groups: I; the atom's bonds to the solid: 3)", "what_changes": "the etchant", "here": "HI"}, {"series": "A molecule breaks one of a surface atom's bonds (the etchant: HI; the proton's relay: none; the surface: Ge(100)-(2×1), with one H on each dimer atom; the site: 1; the atom's end groups: I; the atom's bonds to the solid: 3; the kind of bond: one to the solid)", "what_changes": "the bond", "here": "to *Ge (a back bond)"}, {"series": "A molecule breaks one of a surface atom's bonds (the etchant: HI; the proton's relay: none; the atom's end groups: I; the atom's bonds to the solid: 3; the kind of bond: one to the solid)", "what_changes": "the surface and its site, and where an atom has unlike bonds the one that breaks", "here": "Ge(100)-(2×1), with one H on each dimer atom; site 1; (*Ge)₂(*GeH)GeI; bond to *Ge (a back bond)"}, {"series": "A molecule breaks one of a surface atom's bonds (the etchant: HI; the proton's relay: none; the surface: Ge(100)-(2×1), with one H on each dimer atom; the site: 1; the atom's end groups at first: I; the kind of bond: one to the solid; the earlier steps' gas: HI)", "what_changes": "the number of earlier steps on that atom, and where an atom has unlike bonds the one that breaks", "here": "0, (*Ge)₂(*GeH)GeI, bond to *Ge (a back bond)"}, {"series": "A molecule breaks one of a surface atom's bonds (the etchant: HX; the proton's relay: none; the surface: Ge(100)-(2×1), with one H on each dimer atom; the site: 1; the bond: to *Ge (a back bond); the atom's end groups: X; the atom's bonds to the solid: 3)", "what_changes": "the halogen X", "here": "I"}], "method": {"slab": "The slab was cut from the bulk crystal, with 7 atomic layers and an H-capped back. The lowest 2 layers and their H are held. For this record DFT relaxed all but the 32 held atoms of the slab's 80 (Ge₅₆H₂₃I), in a periodic cell of 11.31 by 11.31 Å at 90° (1.28 nm²) that is 27.5 Å high. The cell's sides and the held atoms' places were set beforehand, with our DFT code, another plane-wave PAW code.", "dft": "Plane-wave PAW DFT in VASP 6.6.1, with a cutoff of 500 eV, a 2×2 mesh of k-points shifted from Γ by 0.5 and 0.5 of a step, Gaussian smearing of 0.01 eV and a dipole correction. Each gas is one molecule in a box, at the same cutoff. The PAW datasets are VASP's Ge_GW, Ge_d, H_GW and I, whose projectors are applied in real space on slabs. Of an element's two, the one with the d shell as valence is for its atoms in the bonds that the search named, those that leave, those bound to N, O or F before the step, and a gas's. Structures were converged on r²SCAN+rVV10's own forces, to 0.045 eV/Å unless a doubt says otherwise, by our optimiser, in which a learned potential only chooses the next point. Each energy is then a single point from a fresh start, with its total moment held at a whole number. Where a closed shell on a slab had orbitals that polarise easily, or a narrow gap, a start with opposed moments was tried too, and a triplet if that won, if the gap was narrow or, in r²SCAN+rVV10, if one atom had filled and empty levels close together. A molecule with a small gap was tried at other total moments. Other methods began from r²SCAN+rVV10's moments, and on a slab kept an open shell's total. The lowest state is given, and that search can miss a lower one. The values in HSE06-D3(BJ), rev-vdW-DF2 and RPBE are such single points on r²SCAN+rVV10's structures, and not those methods' own minima or saddles. RPBE has no dispersion term, so can put a state that dispersion binds, as it does a large adsorbed molecule, far too high. Short launches in RPBE start each run, seed its spins, and print the charges of r²SCAN+rVV10's orbitals, which they then hold still. Their energies and forces, of which VASP can warn, aren't used. HSE06's exact exchange is on VASP's coarser grid (PRECFOCK = Fast), which by an estimate puts about 1% of such cases off by 0.02 to 0.05 eV, or over 10% of a small value.", "search": "Paths were searched with the potential PET-MAD (PET-MAD-S 1.6, learned from r²SCAN without spin), with D3(BJ) added. From 2 choices of reacting atoms it relaxed 98 poses with the bonds half made, tried to climb from 4 of them to saddles, and drove the bonds from 10 other starts, and found 7 paths, repeats included. 3 of the lowest paths were then tried in DFT. Each saddle has a negative curvature in DFT, and was followed down on both sides. A lower path, or another reaction altogether, may exist. Any barrier between the gas and the path's start wasn't searched for in DFT. Beside those counts, a second search from 24 new starts, with another learned potential, offered DFT two further paths. The lowest product was also sought by a second search, from new starts. ", "clusters": "A value “on a cluster” is the slab's in HSE06-D3(BJ), plus the named method's less HSE06-D3(BJ)'s on H16Ge9I2, which is cut from each structure around the reacting atoms, with H on its 12 cut bonds. A gas is its own cluster. Those runs are PySCF's, all-electron and scalar-relativistic (X2C), with density fitting and no counterpoise correction. The functionals are in x2c-TZVPPall with added diffuse functions, and the VV10 and rVV10 terms are evaluated on densities that were converged without them. Whatever the cluster leaves out, such as most of a molecule's binding by dispersion, stays the hybrid's. As a test of the cut, the change from r²SCAN+rVV10 to HSE06-D3(BJ) in the barrier differs by 0.02 eV between cluster and slab, or 1% of that value. In six steps of deposition, ωB97M-V's values on a cluster lay a mean 0.07 eV (6%) from its values on the whole slab in our DFT code, mostly binding more, and 0.19 eV (25%) for one adsorption.", "zero_point_terms": "They are harmonic, from the vibrations of 12 atoms at and around the reacting bonds, with all the others held. DFT's are from central differences of 0.03 Å, which soften the turning of an X–H, so that a free H₂'s or HF's reads up to about 200i cm⁻¹. "}, "known_errors": ["Where 17 saddles from the same search were set against experiments, mostly for small molecules on silicon and metals, r²SCAN+rVV10's energy from the gas was off by 0.38 eV on average (70% of their mean size), and too low in 16. Against seven measured activation energies of eliminations from silanes, halodisilanes and germanes in the gas, r²SCAN+rVV10 with zero-point terms was off by 0.18 eV on average (8%), and missed our mark on the changes between like reactions (0.28 eV off, or about 100% of their mean size). On those molecules ωB97M-V (7%) and CCSD(T) (5%) met our marks. The highest step of one atom's removal didn't predict the measured activation energies of eight whole etches of Si and SiO₂, and missed our mark. Three of those, all by halogens or their atoms, had a stage for which no path to a stable product was found, and the other five were off by 0.8 eV on average (about 80%). These checks, and any counts of repeated searches, are from calculations in our DFT code, another code. The quickest 26 of 28 steps that were searched afresh in both codes had the same sort of outcome, though in one a search found only a part of the path. Their r²SCAN+rVV10 barriers and other energies differed by a mean 0.018 eV (under 2%), and by at most 0.05 eV but for two reaction energies (0.13 and 0.28 eV), whose searches probably found different products. The other 2 weren't compared.", "In a random 44 steps with a whole barrier, a harder search from another seed moved that by a mean 0.04 eV (3%), and lowered no highest saddle by over 0.05 eV, but in two it found only a barrier 0.3 or 0.5 eV (5 or 48%) higher. Of eight with a partial or stray path, it lowered one by 1.05 eV (75% of those barriers' mean). Of 11 with no barrier, it gave a saddle in one. ", "Energies are electronic ones, extrapolated to no smearing, with no zero-point, thermal or entropy terms and no spin–orbit coupling. They hold for this slab and coverage, and the slab's size wasn't varied for this case."], "reacting_bonds": {"mechanism_searched": "The reacting Ge atom gains I, and the Ge atom from which it parts gains H.", "site_and_mechanism": "directly", "bonds_to_form": ["Ge49–I81", "Ge41–H82"], "bonds_to_break": ["I81–H82", "Ge49–Ge41"]}, "outcome": "Two saddles were found on the path. On the way other bonds change, and later change back (in intermediate 1, Ge41–I81 and Ge49–H82 formed). ", "values": [{"quantity": "barrier", "definition": "The energy of saddle 2 less that of the path's start. It's the path's largest rise from a minimum to a later saddle.", "eV": {"r²SCAN+rVV10": 1.17, "HSE06-D3(BJ)": 1.23, "rev-vdW-DF2": 1.07, "RPBE": 1.58, "ωB97M-V on a cluster": 1.33}, "agreement": "The slab's 3 methods with dispersion span 0.16 eV, or 14% of r²SCAN+rVV10's value.", "zero_point_term_to_add_eV": {"r²SCAN+rVV10": 0.0}}, {"quantity": "saddle's energy from the gas", "definition": "The energy of saddle 2 less that of the reactants apart. It's negative where the saddle lies below the gas's level.", "eV": {"r²SCAN+rVV10": 0.97, "HSE06-D3(BJ)": 0.93, "rev-vdW-DF2": 0.83, "RPBE": 1.58, "ωB97M-V on a cluster": 1.09}, "agreement": "The slab's 3 methods with dispersion agree on the sign, and span 0.14 eV, or 14% of r²SCAN+rVV10's value. RPBE, without dispersion, has the same sign as r²SCAN+rVV10.", "zero_point_term_to_add_eV": {"r²SCAN+rVV10": 0.02}}, {"quantity": "reverse barrier", "definition": "The energy of saddle 2 less that of the path's end. It's the largest such rise on the way back from the path's end.", "eV": {"r²SCAN+rVV10": 0.85, "HSE06-D3(BJ)": 0.9, "rev-vdW-DF2": 0.78, "RPBE": 0.92, "ωB97M-V on a cluster": 1.0}, "agreement": "The slab's 3 methods with dispersion span 0.12 eV, or 14% of r²SCAN+rVV10's value.", "zero_point_term_to_add_eV": {"r²SCAN+rVV10": -0.04}}, {"quantity": "adsorption energy", "definition": "The energy of the path's start less that of the reactants apart. It's negative where the gas binds, before it reacts. Only places near the reacting sites were searched.", "eV": {"r²SCAN+rVV10": -0.2, "HSE06-D3(BJ)": -0.3, "rev-vdW-DF2": -0.24, "RPBE": 0.0, "ωB97M-V on a cluster": -0.23}, "agreement": "The slab's 3 methods with dispersion agree on the sign, and span 0.10 eV, or 50% of r²SCAN+rVV10's value.", "zero_point_term_to_add_eV": {"r²SCAN+rVV10": 0.02}}, {"quantity": "reaction energy", "definition": "The energy of the path's end less that of the reactants apart. It's negative where the step releases energy. The product is the minimum in which this path ends, and may not be the lowest.", "eV": {"r²SCAN+rVV10": 0.12, "HSE06-D3(BJ)": 0.02, "rev-vdW-DF2": 0.05, "RPBE": 0.67, "ωB97M-V on a cluster": 0.1}, "agreement": "The slab's 3 methods with dispersion agree on the sign, and span 0.10 eV, or 83% of r²SCAN+rVV10's value. RPBE, without dispersion, has the same sign as r²SCAN+rVV10.", "zero_point_term_to_add_eV": {"r²SCAN+rVV10": 0.06}}], "rate_constants": {"about": "log₁₀ of rates in s⁻¹ over one saddle at one site, by harmonic transition-state theory. Each takes its method's energies, and r²SCAN+rVV10's quantum vibrations of the atoms that the zero-point terms cover, with those under 50 cm⁻¹ raised to that. The spread is that of the methods with dispersion. It isn't the whole error, since tunnelling, other paths, anharmonic motion and the other atoms' entropy are left out. None is given where a barrier is too low for the theory, or from a molecule that the method binds by under 3kT. They haven't been checked against measurements, and aren't rates of growth or etching.", "tables": [{"of": "From the gas over saddle 2. It's for a free site and an ideal gas at 1 Torr, and holds while adsorbed molecules mostly desorb again. None is given where they would mostly fill the site.", "rates": [{"celsius": 25, "log10_per_second": {"r²SCAN+rVV10": -14.2, "HSE06-D3(BJ)": -13.5, "rev-vdW-DF2": -11.8, "RPBE": -24.6, "ωB97M-V on a cluster": -16.3}, "spread_in_decades": 4.5}, {"celsius": 250, "log10_per_second": {"r²SCAN+rVV10": -7.0, "HSE06-D3(BJ)": -6.6, "rev-vdW-DF2": -5.6, "RPBE": -12.9, "ωB97M-V on a cluster": -8.2}, "spread_in_decades": 2.6}, {"celsius": 600, "log10_per_second": {"r²SCAN+rVV10": -3.0, "HSE06-D3(BJ)": -2.8, "rev-vdW-DF2": -2.2, "RPBE": -6.6, "ωB97M-V on a cluster": -3.8}, "spread_in_decades": 1.6}]}, {"of": "From the path's start over saddle 2. The molecule can desorb instead, so this doesn't rank gases by how readily they react.", "rates": [{"celsius": 25, "log10_per_second": {"r²SCAN+rVV10": -7.5, "HSE06-D3(BJ)": -8.5, "rev-vdW-DF2": -5.8, "RPBE": null, "ωB97M-V on a cluster": -10.2}, "spread_in_decades": 4.4}, {"celsius": 250, "log10_per_second": {"r²SCAN+rVV10": 0.8, "HSE06-D3(BJ)": 0.3, "rev-vdW-DF2": 1.8, "RPBE": null, "ωB97M-V on a cluster": -0.7}, "spread_in_decades": 2.5}, {"celsius": 600, "log10_per_second": {"r²SCAN+rVV10": null, "HSE06-D3(BJ)": 4.9, "rev-vdW-DF2": null, "RPBE": null, "ωB97M-V on a cluster": null}}]}, {"of": "Backwards from the path's end over saddle 2.", "rates": [{"celsius": 25, "log10_per_second": {"r²SCAN+rVV10": -1.0, "HSE06-D3(BJ)": -1.9, "rev-vdW-DF2": 0.2, "RPBE": -2.2, "ωB97M-V on a cluster": -3.6}, "spread_in_decades": 3.8}, {"celsius": 250, "log10_per_second": {"r²SCAN+rVV10": 5.0, "HSE06-D3(BJ)": 4.4, "rev-vdW-DF2": 5.7, "RPBE": 4.3, "ωB97M-V on a cluster": 3.5}, "spread_in_decades": 2.2}, {"celsius": 600, "log10_per_second": {"r²SCAN+rVV10": 8.1, "HSE06-D3(BJ)": 7.8, "rev-vdW-DF2": 8.6, "RPBE": 7.7, "ωB97M-V on a cluster": 7.3}, "spread_in_decades": 1.3}]}]}, "notes": ["A separate search over sites and conformers found no product of this equation alone that lies more than 0.05 eV below this path's."], "states": {"about": "All of these are r²SCAN+rVV10's, unless a key names another method. An atom's number is its place in the cell, and a bonded neighbour is any atom within about 1.3 times the sum of the covalent radii, which at a saddle can be a mere contact. Energies count from the surface before the step, with any arriving gas far away. An imaginary wavenumber is from DFT's curvature along a direction that the optimiser's model gave, so its size is roughly a lower limit. Stiff vibrations are the harmonic ones above 1300 cm⁻¹, of the atoms around the reacting bonds alone. A slab's gap and edges are those of the whole thin slab at its k-points, surface states and underside included, so they aren't the material's own. Those points omit Γ, so they can overstate even the slab's gap, and serve only to compare states. Where a molecule has no bound empty level, its LUMO is a state of its box. The dipole is the whole cell's, and is positive where its positive end is on top. Bader's charges are left out where their basins were doubtful, and on a slab with covalent bonds between like atoms, where their signs can mislead. Hirshfeld's are on another scale, and are usually several times smaller. ", "in_order": [{"state": "the surface before the step", "is": "a minimum", "lengths_Å": {"Ge49–Ge41": 2.45}, "stiff_vibrations_per_cm": [2087, 2090], "bonded_neighbours_Å": {"Ge41": "Ge56 2.45, Ge36 2.45, Ge49 2.45, Ge33 2.48", "Ge49": "Ge42 2.45, Ge41 2.45, Ge52 2.51, I80 2.56"}, "hirshfeld_charges_e": {"Ge41": -0.01, "Ge49": 0.06}, "gap_eV": {"r²SCAN+rVV10": 1.39, "HSE06-D3(BJ)": 1.75}, "band_edges_from_the_vacuum_eV": {"r²SCAN+rVV10": {"highest_filled": -5.19, "lowest_empty": -3.8}, "HSE06-D3(BJ)": {"highest_filled": -5.39, "lowest_empty": -3.63}}, "dipole_e_Å": -0.21}, {"state": "the arriving gas", "is": "a molecule of HI", "lengths_Å": {"I81–H82": 1.61}, "stiff_vibrations_per_cm": [2345], "bonded_neighbours_Å": {"I81": "H82 1.61", "H82": "I81 1.61"}, "hirshfeld_charges_e": {"I81": -0.04, "H82": 0.04}, "homo_lumo_gap_eV": {"r²SCAN+rVV10": 5.61, "HSE06-D3(BJ)": 6.2}}, {"state": "the path's start", "is": "a minimum", "energy_eV": -0.2, "lengths_Å": {"Ge49–I81": 6.09, "Ge41–H82": 4.64, "I81–H82": 1.63, "Ge49–Ge41": 2.45}, "stiff_vibrations_per_cm": [2086, 2102, 2175], "bonded_neighbours_Å": {"Ge41": "Ge56 2.45, Ge49 2.45, Ge36 2.45, Ge33 2.47", "Ge49": "Ge41 2.45, Ge42 2.45, Ge52 2.52, I80 2.58", "I81": "H82 1.63", "H82": "I81 1.63"}, "hirshfeld_charges_e": {"Ge41": -0.01, "Ge49": 0.06, "I81": -0.02, "H82": 0.01}, "gap_eV": {"r²SCAN+rVV10": 1.39, "HSE06-D3(BJ)": 1.75}, "dipole_e_Å": -0.3}, {"state": "saddle 1", "is": "a saddle", "energy_eV": 0.9, "lengths_Å": {"Ge49–I81": 3.96, "Ge41–H82": 1.78, "I81–H82": 2.37, "Ge49–Ge41": 2.88}, "angles_deg": {"H82–I81–Ge49": 16, "Ge41–Ge49–I81": 58, "I81–H82–Ge41": 111, "Ge49–Ge41–H82": 37}, "imaginary_wavenumber_per_cm": 301, "stiff_vibrations_per_cm": [2100, 2142], "bonded_neighbours_Å": {"Ge41": "H82 1.78, Ge56 2.44, Ge36 2.49, Ge33 2.50, Ge49 2.88", "Ge49": "H82 1.81, Ge42 2.46, Ge52 2.50, Ge41 2.88, I80 2.54", "I81": "none", "H82": "Ge41 1.78, Ge49 1.81"}, "hirshfeld_charges_e": {"Ge41": 0.08, "Ge49": 0.12, "I81": -0.21, "H82": -0.05}, "gap_eV": {"r²SCAN+rVV10": 1.26, "HSE06-D3(BJ)": 1.65}, "dipole_e_Å": -0.46}, {"state": "intermediate 1", "is": "a minimum", "energy_eV": 0.79, "lengths_Å": {"Ge49–I81": 4.1, "Ge41–H82": 1.74, "I81–H82": 2.9, "Ge49–Ge41": 3.3}, "other_bonds_since_the_reactants": "Ge41–I81 and Ge49–H82 formed"}, {"state": "saddle 2", "is": "a saddle", "energy_eV": 0.97, "lengths_Å": {"Ge49–I81": 3.51, "Ge41–H82": 1.65, "I81–H82": 2.87, "Ge49–Ge41": 3.34}, "angles_deg": {"H82–I81–Ge49": 29, "Ge41–Ge49–I81": 59, "I81–H82–Ge41": 94, "Ge49–Ge41–H82": 6}, "stiff_vibrations_per_cm": [1607, 2099, 2132], "bonded_neighbours_Å": {"Ge41": "H82 1.65, Ge56 2.42, Ge36 2.45, Ge33 2.46", "Ge49": "H82 1.71, Ge42 2.47, Ge52 2.50, I80 2.55", "I81": "none", "H82": "Ge41 1.65, Ge49 1.71"}, "hirshfeld_charges_e": {"Ge41": 0.08, "Ge49": 0.17, "I81": -0.26, "H82": -0.09}, "gap_eV": {"r²SCAN+rVV10": 0.79, "HSE06-D3(BJ)": 1.17}, "dipole_e_Å": -0.47}, {"state": "the path's end", "is": "a minimum", "energy_eV": 0.12, "lengths_Å": {"Ge49–I81": 2.59, "Ge41–H82": 1.55, "I81–H82": 2.96, "Ge49–Ge41": 3.61}, "stiff_vibrations_per_cm": [1971, 2095, 2117], "bonded_neighbours_Å": {"Ge41": "H82 1.55, Ge36 2.42, Ge56 2.44, Ge33 2.44", "Ge49": "Ge52 2.54, Ge42 2.55, I81 2.59, I80 2.61", "I81": "Ge49 2.59", "H82": "Ge41 1.55"}, "hirshfeld_charges_e": {"Ge41": 0.03, "Ge49": 0.13, "I81": -0.05, "H82": -0.09}, "gap_eV": {"r²SCAN+rVV10": 1.3, "HSE06-D3(BJ)": 1.68}, "dipole_e_Å": -0.37}]}, "structures": {"about": "Positions in Å of the reacting groups and the atoms that hold them, with the vacuum along +z. The minima and saddles are r²SCAN+rVV10's. The slab is periodic in its plane, so two bonded atoms may be printed a cell apart.", "the path's start": "Ge33 2.81 5.66 12.73; Ge36 5.66 2.82 12.46; Ge41 4.29 4.14 14.00; Ge42 7.16 7.02 14.00; Ge49 6.19 5.12 15.20; Ge52 7.97 3.34 15.29; Ge56 3.36 2.29 15.30; I80 5.50 5.84 17.58; I81 1.58 4.54 19.15; H82 2.93 4.98 18.35", "saddle 1": "Ge33 2.78 5.69 12.77; Ge36 5.69 2.86 12.51; Ge41 4.16 4.06 14.07; Ge42 7.16 7.04 13.97; Ge49 6.49 5.15 15.39; Ge52 8.06 3.22 15.25; Ge56 3.34 2.16 15.35; I80 6.66 5.77 17.84; I81 2.82 5.59 16.83; H82 4.68 5.04 15.46", "saddle 2": "Ge33 2.78 5.71 12.73; Ge36 5.66 2.82 12.46; Ge41 4.12 4.03 13.94; Ge42 7.21 7.07 14.06; Ge49 6.70 5.25 15.65; Ge52 8.14 3.23 15.30; Ge56 3.32 2.21 15.33; I80 7.18 5.78 18.10; I81 3.41 5.93 16.67; H82 5.29 4.65 14.91", "the path's end": "Ge33 2.78 5.67 12.65; Ge36 5.66 2.80 12.40; Ge41 4.22 4.10 13.84; Ge42 7.23 7.05 14.19; Ge49 6.81 5.35 16.03; Ge52 8.04 3.23 15.38; Ge56 3.37 2.32 15.27; I80 8.31 5.74 18.13; I81 4.54 5.64 17.26; H82 5.30 5.02 14.47"}, "run_times": ["search for the step's paths with the learned potential PET-MAD and D3(BJ) (82 atoms): 960 s on 16 vCPUs (AMD EPYC).", "starts for a second search with the learned potential PET-MAD and D3(BJ) (82 atoms): 206 s on 8 vCPUs (AMD EPYC).", "searches for saddles and their ends with a learned potential, and not DFT (82 atoms): 70 s on one shared H100.", "single points on a second search's paths with the learned potential PET-MAD and D3(BJ) (82 atoms): 34 s on 4 vCPUs (Intel Xeon).", "search for the lowest product with the learned potential PET-MAD and D3(BJ) (82 atoms): 142 s on 16 vCPUs (Intel Xeon).", "first guesses at the step's saddles with the learned potential PET-MAD and D3(BJ) (82 atoms): 115 s on 16 vCPUs (Intel Xeon).", "relaxations with a learned potential, and not DFT (82 atoms): 59 s on one shared H100.", "checks of the proposed structures with the learned potential PET-MAD and D3(BJ) (82 atoms): 17 s on 8 vCPUs (AMD EPYC).", "single points of a molecule or a capped cluster in HSE06-D3(BJ), ωB97M-V, r²SCAN+rVV10, in a triple-zeta basis, in PySCF (25 atoms): 534 s on 16 vCPUs (Intel Xeon).", "single points of a molecule or a capped cluster in HSE06-D3(BJ), ωB97M-V, r²SCAN+rVV10, in a triple-zeta basis, in PySCF (2 atoms): 15 s on 8 vCPUs (Intel Xeon).", "single points of a molecule or a capped cluster in HSE06-D3(BJ), ωB97M-V, r²SCAN+rVV10, in a triple-zeta basis, in PySCF, 4 runs (27 atoms): 359 to 409 s each on 32 vCPUs (AMD EPYC, Intel Xeon)."]}